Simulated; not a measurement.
{"formula": "CaZn2", "space_group": "Imma", "property": "the elastic constants, and the bulk, shear and Young's moduli", "method": {"name": "small strains, starting from the crystal as relaxed in optB88-vdW", "program": "VASP 6.6.1", "run_in": "optB88-vdW", "as_run": ["VASP strained the relaxed crystal, in optB88-vdW."], "in_general": "The cell is strained slightly along each independent direction, its atoms are relaxed, and the elastic constants are read from the stresses, in the ground state's own method and magnetic order. The moduli are Hill's means for a dense polycrystal at 0 K. They say how a perfect crystal gives at first, and nothing of when it yields or breaks. Our DFT code, VASP or ABINIT gives the forces and stresses, and our own scripts fit the constants to them. Outside our DFT code they also relax the atoms, and they correct VASP's stress for its cutoff."}, "notes": ["VASP strained the relaxed crystal, in optB88-vdW."], "values": {"bulk_modulus_in_GPa": 46, "shear_modulus_in_GPa": 23, "Young's_modulus_in_GPa": 59}, "structure": {"cell": {"a": 4.54, "b": 7.299, "c": 7.533}, "sites": [["Ca", "4e", 0, 0.25, 0.0491], ["Zn", "8h", 0, 0.0588, 0.6641]], "relaxed_in": "optB88-vdW", "starting_structure": "a calculated one from the Materials Project"}, "notes_on_the_results": {"notes": ["Elastic constants in GPa (atoms relaxed under strains of about 2%, x along a and y in the plane of a and b): C₁₁ = 102, C₁₂ = 17.5, C₁₃ = 37.1, C₂₂ = 78.9, C₂₃ = 29.8, C₃₃ = 69.5, C₄₄ = 21.5, C₅₅ = 27.4, C₆₆ = 15.8.", "A polycrystal, by Hill's mean: bulk modulus 46.2 GPa, shear modulus 23.0 GPa, Young's modulus 59.2 GPa, Poisson's ratio 0.29."]}, "run_times": {"this_calculation": ["The learned potential PET-OMat, finite-difference Hessian to precondition DFT's relaxation, 6 runs (6 atoms): 9 to 10 s each on 4 vCPUs (Intel Xeon), summing to 58 s.", "VASP, optB88-vdW relaxation in a fixed cell for the elastic constants, 6 runs (6 atoms, 15×15×15 k-mesh): from 29 min (2 steps) to 38 min (3 steps) on 16 vCPUs, summing to 3.4 h.", "Together these used 54 vCPU-hours."]}}